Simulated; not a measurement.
{"formula": "LiTeF5", "space_group": "Cc", "property": "effective masses", "method": {"name": "r²SCAN without spin–orbit coupling or phonons, as the bare bands' conductivity masses, averaged over each edge's carriers at 300 K", "program": "The DFT code and BoltzTraP2 26.3.1", "known_error": "We have no test on bands as narrow as its holes', whose masses depend strongly on the functional, and whose real carriers often hop as small polarons, while in our tests the electrons' masses of 12 semiconductors were 8% off HSE06's."}, "notes": ["A carrier's mass is the harmonic mean over directions.", "The distance to the next band is the least at one k-point, among the states within 0.1 eV of the edge.", "Spin–orbit coupling on its heavy atoms can change the masses markedly.", "Coordinates of k are in the reciprocal axes of the conventional cell.", "The remaining notes are on the crystal's structure and ground state.", "The gap of a halide in r²SCAN is typically 25 to 35% too narrow, by our tests."], "caution": "The crystal's structure or ground state is in some doubt; see the notes after the results.", "structure": {"cell": {"a": 9.18, "b": 6.976, "c": 7.126, "beta": 113.81}, "sites": [["Li", "4a", 0, 0.1654, 0], ["Te", "4a", 0.2147, 0.2813, 0.7056], ["F", "4a", 0.0878, 0.3315, 0.8704], ["F", "4a", 0.1434, 0.0085, 0.6843], ["F", "4a", 0.3256, 0.4724, 0.3187], ["F", "4a", 0.3553, 0.1936, 0.9632], ["F", "4a", 0.4024, 0.2084, 0.6471]], "relaxed_in": "r²SCAN", "starting_structure": "a calculated one from the Alexandria database"}, "values": {"electron_mass_mₑ": 1.5, "electron_masses_by_direction_mₑ": {"at 10° from a": 1.2, "along b": 1.5, "at 10° from the normal to the ab plane": 1.8}, "electron_density_of_states_mass_mₑ": 2.3, "effective_density_of_conduction_states_at_300_K_per_cm3": 8.5e+19, "conduction_bottom_at": "zone-boundary point k = (0.5, 0.5, −0.5)", "distance_to_the_next_conduction_band_eV": 0.34, "hole_mass_mₑ": 7.3, "hole_masses_by_direction_mₑ": {"at 2° from c": 4.4, "at 2° from the normal to the bc plane": 7.8, "along b": 17}, "hole_density_of_states_mass_mₑ": 7.0, "effective_density_of_valence_states_at_300_K_per_cm3": 4.7e+20, "valence_top_at": "Γ", "distance_to_the_next_valence_band_eV": 0.04}, "ground_state": {"method": "r²SCAN", "program": "dft", "energy_above_hull_meV_per_atom": 7, "magnetic_order": "none"}, "notes_on_the_results": {"notes": ["The remaining notes are on the crystal's structure and ground state.", "The crystal lies 7 meV per atom above another structure of this formula, one built by analogy with a form of NaTeF₅, in space group Pnma."]}, "run_times": {"this_property": ["r²SCAN single point with band energies, 5 runs (14 atoms, 48 k-points): from 8 s (bands at 72 k-points) to 43 s (bands at 320 k-points) on 16 vCPUs (Intel Xeon), summing to 2.0 min.", "BoltzTraP2, band interpolation and Boltzmann transport (14 atoms, 4 bands, 590 irreducible k-points): 8 s on 4 vCPUs (AMD EPYC).", "Together these used 32 vCPU-minutes."]}}